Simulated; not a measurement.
{"subject": "Diffusion of one Ru adatom on two layers of pseudomorphic Co on Cu(111)", "series": ["Adatoms on two layers of pseudomorphic Co on Cu(111), in which the adatom changes", "Ru adatoms on Cu(111), with a pseudomorphic cap beneath them, in which the cap changes"], "substrate": "The cell has Co₃₂Cu₄₈ and one adatom, in 10.08 × 10.08 Å at 60°, and is 23.7 Å high. It was cut from the fcc crystal (a = 3.564 Å in PBEsol), with close-packed rows along x, and its lowest 32 atoms are held. The added element's arrangement is a chosen model, begun on the sites that continue the metal's own stacking, and wasn't compared with others, such as mixed, clustered or misfitted ones. In PBEsol the slab's moments of over 0.3 μB are all parallel. The clean slab was relaxed in each semilocal method, also from one random shake, which found nothing lower by over 0.02 eV. No other reconstruction was tried, whatever the real face does.", "method": {"PBEsol": "Plane-wave PAW in the DFT code, with a cutoff of 420 eV (the middle of a smooth one), 3 × 3 k-points centred on Γ, Gaussian smearing of 0.15 eV extrapolated to zero, and a dipole correction. Spin is collinear, with a free moment. Each site and saddle is converged to 0.03 eV/Å on DFT's own forces, and each saddle's DFT curvature along its path is negative or nearly zero, unless a doubt says otherwise. Forces had an SCF tolerance of 1e-6 eV an atom, which is looser than the default. Each energy had the default, and the program's search for lower electronic states. In a magnetic slab that search keeps the order of the slab's moments.", "r²SCAN+rVV10": "Converged in the same way at its own lattice constant (-0.1%), with a cutoff of 510 eV. PBEsol's points didn't give its barriers, so it had a search of its own, from those paths.", "RPBE": "Converged in the same way at its own lattice constant (+3.1%), with a cutoff of 420 eV. Its points began at PBEsol's, and it had no search of its own for other sites or paths.", "search": "The learned potential PET-OMat-S v1.0.0, corrected to this case's 12 PBEsol points, proposed the structures. From 6 unlike places it found 2 sites and traced 2 paths between sites, and 4 exchanges with one surface atom, of which DFT followed the lowest if it came within about 0.6 eV of the hops. Every energy here is DFT's, but which sites a saddle joins, and the stability of each point in other directions, rest on that corrected potential. An exchange that DFT didn't follow can still end far below the adatom's lowest site.", "left_out": "The energies have no zero-point or thermal part, and no spin–orbit coupling. The cell is neutral, and the surface has no defects but those named."}, "known_errors": ["No measurement on a strained, capped, alloyed or partly covered metal was compared. Against 87 measured barriers on flat faces, mostly of metals, r²SCAN+rVV10's median error is 26% (0.08 eV), more often too high than too low, which misses our mark of 20%. Between cases that share an adatom or a substrate and differ by over 0.1 eV, it has the right order in 169 of 186 pairs, with a mean error of 47% of the mean difference. The measurements have errors too, and those of different laboratories sometimes differ severalfold. On the 67 that all three have, the median errors are 25% in r²SCAN+rVV10, 26% in PBEsol and 19% in RPBE.", "Against 26 measured adsorption energies of metal atoms, nearly all on metals, r²SCAN+rVV10's median error is 26% (0.53 eV; always guessing the measured median gives 15%), and it binds too strongly in 21. That misses our mark of 10%.", "A harder search from other starts, begun on another potential, was made for 24 random cases of this sort. It changed none of 31 barriers by over 0.03 eV, and 2 more had a value in only one of the searches. Rearranged structures are only met by chance, and it met one over 0.1 eV below the usual search's lowest in 1 of those cases. In one its lowest site was 1.6 eV (20%) higher.", "In 15 random cases on flat metals, two more layers with a finer k-mesh and more vacuum changed barriers by a mean of 0.01 eV (2% of their mean size) and at most 0.03 eV, and adsorption energies by a mean of 0.04 eV (1% or less of their mean size) and at most 0.14 eV. In 1 case the larger cell gave no barrier. In one more the two cells' lowest sites were unlike structures, 2.8 eV apart.", "In 11 random cases on flat metals, a wider cell changed barriers by a mean of 0.01 eV (3% of their mean size) and at most 0.07 eV, and adsorption energies by a mean of 0.04 eV (1% of their mean size) and at most 0.11 eV. In one more the two cells' lowest sites were unlike structures, 1.1 eV apart."], "meanings": "An adsorption energy is from the clean slab and the free atom, and is negative where the atom binds. A barrier for hopping is the highest saddle on the lowest route that was found from the adatom's lowest site to a copy of it, less that site's energy. A structure counts as rearranged, and not as a site, if an atom of the slab has left its place, or if the adatom lies over 2 Å below where it would touch the slab from above (by covalent radii).", "energies_eV": {"barrier for hopping, in the easiest direction": {"PBEsol": 0.119, "r²SCAN+rVV10": 0.047, "RPBE": 0.072}, "adsorption energy": {"PBEsol": -5.545, "r²SCAN+rVV10": -5.029, "RPBE": -4.241}}, "agreement_between_methods": ["The barrier for hopping spans 0.072 eV among these 3 methods, or 91% of their mean size.", "The adsorption energy spans 1.304 eV among these 3 methods, or 26% of their mean size.", "They agree on the sign of each energy that more than one of them gives."], "rates_per_second": {"about": "At 25, 100, 250 and 400 °C, for crossing one copy of that saddle from the site that its barrier counts from, by transition-state theory with no tunnelling or recrossing. Every method takes PBEsol's prefactors, which treat the adatom alone, on a held slab, as a quantum harmonic oscillator. The prefactors haven't been checked against measurements, and an error of 0.1 eV in a barrier changes a rate 49-fold at 25 °C and 5.6-fold at 400 °C.", "hopping, in the easiest direction": {"prefactor": "2.3e12, 2.3e12, 2.3e12, 2.3e12 (from vibrations of 3.0, 3.0 and 5.9 THz at the site, and 3.9 and 6.0 THz across the saddle)", "note": "The barrier is under 3 kT from 25 °C in r²SCAN+rVV10 and RPBE, and from 250 °C in PBEsol. The motion is then no longer by separate hops, and the rate is only a scale.", "PBEsol": "2.2e10, 5.6e10, 1.6e11, 2.9e11", "r²SCAN+rVV10": "3.6e11, 5.2e11, 8.0e11, 1.0e12", "RPBE": "1.4e11, 2.4e11, 4.6e11, 6.5e11", "fastest_over_slowest": "16, 9.4, 4.9, 3.5"}}, "routes_in_PBEsol": {"barrier for hopping, in the easiest direction": "Routes of this height span the whole plane. On the corrected potential one of them has 2 moves, of 1.5 and 1.5 Å, and advances by (-2.5, 0.0) Å."}, "sites_and_saddles_in_PBEsol": {"lowest site": {"place": "an hcp hollow (above an atom of the second layer)", "nearest_neighbours_A": "3 Co at 2.30", "height_over_the_clean_slab's_outermost_atom_A": 1.72, "most_displaced_atom_of_the_slab": "Co, by 0.10 Å", "adatom's_Bader_charge_e": -0.11, "adatom's_Hirshfeld_moment_muB_along_the_top_layer's": 1.78, "change_in_the_work_function_eV": -0.44, "atoms_around_the_adatom_A": "Ru 0.00 0.00 0.00; Co 1.34 0.78 -1.70; Co -1.34 0.78 -1.70; Co 0.00 -1.55 -1.70; Co 2.51 -1.45 -1.69; Co -2.51 -1.45 -1.69; Co 0.00 2.89 -1.69; Co 0.00 0.00 -3.56"}, "saddle of the hop": {"energy_over_the_lowest_site_eV": 0.119, "place": "0.2 Å from a bridge", "nearest_neighbours_A": "2 Co at 2.26, 1 Co at 2.51", "height_over_the_clean_slab's_outermost_atom_A": 1.71, "most_displaced_atom_of_the_slab": "Co, by 0.16 Å", "adatom's_Bader_charge_e": -0.12, "adatom's_Hirshfeld_moment_muB_along_the_top_layer's": 1.87, "change_in_the_work_function_eV": -0.45, "adatom's_rough_share_of_the_motion_along_the_path": 0.87, "atoms_around_the_adatom_A": "Ru 0.00 0.00 0.00; Co 1.42 -0.22 -1.74; Co -1.42 -0.22 -1.74; Co 0.00 1.92 -1.62; Co 0.00 -2.32 -1.62; Co 2.53 1.98 -1.69; Co -2.53 1.98 -1.69; Co 0.00 -0.93 -3.57; Co 2.54 -2.40 -1.71; Co -2.54 -2.40 -1.71; Co 1.26 1.26 -3.59; Co -1.26 1.26 -3.59; Co 3.81 -0.21 -1.73; Co -3.81 -0.21 -1.73"}, "other site 1": {"energy_over_the_lowest_site_eV": 0.083, "place": "an fcc hollow (above no atom of the second layer)", "nearest_neighbours_A": "3 Co at 2.32", "height_over_the_clean_slab's_outermost_atom_A": 1.76, "most_displaced_atom_of_the_slab": "Co, by 0.07 Å", "adatom's_Bader_charge_e": -0.11, "adatom's_Hirshfeld_moment_muB_along_the_top_layer's": 1.95, "change_in_the_work_function_eV": -0.48, "atoms_around_the_adatom_A": "Ru 0.00 0.00 0.00; Co -1.32 -0.76 -1.74; Co 0.00 1.53 -1.74; Co 1.32 -0.76 -1.74; Co -2.51 1.45 -1.72; Co 0.00 -2.90 -1.72; Co 2.51 1.45 -1.72; Co -1.26 0.73 -3.63; Co 0.00 -1.46 -3.63; Co 1.27 0.73 -3.63"}}, "in_the_other_searches": {"r²SCAN+rVV10": {"lowest site": {"place": "an fcc hollow (above no atom of the second layer)", "nearest_neighbours_A": "3 Co at 2.35", "size_of_the_adatom's_moment_muB": 2.31}, "saddle of the easiest hop": {"place": "a bridge", "nearest_neighbours_A": "2 Co at 2.29, 1 Co at 2.59, 1 Co at 2.73", "size_of_the_adatom's_moment_muB": 2.27}}}, "clean_surface": {"work_function_eV": {"PBEsol": 5.04, "r²SCAN+rVV10": 5.07, "RPBE": 4.66}, "top_layer's_d_band_centre_from_the_Fermi_level_eV": {"PBEsol": {"Co": -1.36}}, "largest_Hirshfeld_moment_of_an_atom_muB": {"PBEsol": 1.71, "r²SCAN+rVV10": 1.85, "RPBE": 1.79}}, "free_atom": {"moment_muB": {"PBEsol": 4.0, "r²SCAN+rVV10": 4.0, "RPBE": 4.0}}, "run_times": ["r²SCAN+rVV10 relaxation of a bulk metal in the DFT code (1 atoms): 8 s on 8 vCPUs (AMD EPYC).", "r²SCAN+rVV10 relaxation of a clean slab (80 atoms): 449 s on 16 vCPUs (AMD EPYC).", "PBEsol relaxation of a bulk metal in the DFT code (1 atoms): 7 s on 8 vCPUs (AMD EPYC).", "PBEsol relaxation of a clean slab, 2 runs (80 atoms): 40 to 259 s each on 16 vCPUs (AMD EPYC).", "search for sites and paths on the learned potential PET-OMat-S v1.0.0 (81 atoms): 139 s on 8 vCPUs (AMD EPYC).", "PBEsol single points that steer the search in the DFT code, 3 runs (81 atoms): 219 to 684 s each on 16 vCPUs (AMD EPYC, AMD EPYC 9755, Intel Xeon).", "search for sites and paths on the learned potential PET-OMat-S v1.0.0, corrected to the DFT points so far, 4 runs (81 atoms): 103 to 229 s each on 8 vCPUs (AMD EPYC).", "PBEsol points that settle a minimum, and its search for lower states, in the DFT code, 2 runs (81 atoms): 337 to 613 s each on 16 vCPUs (AMD EPYC, Intel Xeon).", "PBEsol points that settle a saddle, and its search for lower states, in the DFT code (81 atoms): 425 s on 16 vCPUs (AMD EPYC).", "PBEsol single point of a clean slab, with the search for lower states, in the DFT code (80 atoms): 364 s on 16 vCPUs (AMD EPYC).", "PBEsol states of a free atom in the DFT code (1 atoms): 14 s on 8 vCPUs (AMD EPYC).", "PBEsol single points for the adatom's vibrations in the DFT code, 2 runs (81 atoms): 332 to 781 s each on 16 vCPUs (AMD EPYC, Intel Xeon).", "r²SCAN+rVV10 single point of a clean slab, with the search for lower states, in the DFT code (80 atoms): 659 s on 16 vCPUs (AMD EPYC).", "r²SCAN+rVV10 states of a free atom in the DFT code (1 atoms): 43 s on 8 vCPUs (AMD EPYC).", "r²SCAN+rVV10 points that settle a minimum, and its search for lower states, in the DFT code, 2 runs (81 atoms): 726 to 734 s each on 16 vCPUs (AMD EPYC).", "r²SCAN+rVV10 points that settle a saddle, and its search for lower states, in the DFT code (81 atoms): 1,412 s on 16 vCPUs (AMD EPYC).", "r²SCAN+rVV10 single points that steer the search in the DFT code (81 atoms): 498 s on 16 vCPUs (Intel Xeon).", "RPBE relaxation of a bulk metal in the DFT code (1 atoms): 6 s on 8 vCPUs (AMD EPYC).", "RPBE relaxation of a clean slab, 2 runs (80 atoms): 53 to 220 s each on 16 vCPUs (AMD EPYC).", "RPBE single point of a clean slab, with the search for lower states, in the DFT code (80 atoms): 575 s on 16 vCPUs (Intel Xeon).", "RPBE states of a free atom in the DFT code (1 atoms): 16 s on 8 vCPUs (AMD EPYC).", "RPBE points that settle a minimum, and its search for lower states, in the DFT code, 2 runs (81 atoms): 436 to 940 s each on 16 vCPUs (Intel Xeon).", "RPBE points that settle a saddle, and its search for lower states, in the DFT code (81 atoms): 1,834 s on 16 vCPUs (Intel Xeon)."]}